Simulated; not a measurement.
{"formula": "V2OF4", "space_group": "C2/c", "property": "relaxed structure and formation energy", "method": {"name": "r²SCAN+U (U = 1 eV on V)", "program": "dft", "known_error": "On oxides and halides with a U in our tests, it missed measured formation enthalpies by 0.03 eV per atom and volumes by 1% on average. Its competing phases and elements may have used any of our builds. Put on one zero, their energies agreed within 0.13 meV per atom in nine of ten, but about one magnetic run in fifty ended in another state."}, "notes": ["A learned potential took the relaxation's first steps, and DFT finished it. No distortion of lower symmetry was looked for, except any that an order of spins or orbitals brings, so the crystal may be unstable against one.", "The hull is built from a list of measured and predicted phases of these elements, in the same method. Most of those were relaxed by a learned potential and then loosely by DFT, which in a few left the potential's cell as it was.", "The energies of the metals with a U, and of O₂, F₂ and Cl₂, each have a shift that is fitted to measured formation enthalpies.", "In our tests on fluorides of Cr and Co, the method favoured the metal's higher valence by about 0.2 eV per metal atom, which bears on the energy above the hull.", "A label such as F1 counts that element's sites, in the structure's order.", "The formation energy is relative to V's fitted energy, O₂'s fitted energy and F₂'s fitted energy.", "Our list of phases has no other structure of this formula, so none was compared.", "The relaxed crystal is itself among the listed phases, one from the Materials Project.", "Its gap is called direct or indirect in the zone of the magnetic cell, which is twice as large as the crystal's primitive cell and folds its bands.", "In our tests on five chlorides and bromides, the gap in r²SCAN with a U was up to 1.5 eV too narrow. We have tested no fluoride, whose gap may be several eV too narrow.", "r²SCAN+U can choose the wrong magnetic order, or give one to a crystal that really has none."], "caution": "Some of these results are doubtful; see the notes after them.", "structure": {"cell": {"a": 12.613, "b": 4.823, "c": 5.559, "beta": 104.22}, "sites": [["V", "8f", 0.136, 0.2429, 0.281], ["O", "4e", 0, 0.1367, 0.25], ["F", "8f", 0.1136, 0.4162, 0.9532], ["F", "8f", 0.2022, 0.0826, 0.631]], "relaxed_in": "r²SCAN+U (U = 1 eV on V)", "before_relaxation": {"source": "a calculated one from the Alexandria database", "space_group": "C2/c", "cell": {"a": 12.835, "b": 4.918, "c": 5.694, "beta": 104.05}, "sites": [["V", "8f", 0.136, 0.2455, 0.2806], ["O", "4e", 0, 0.1251, 0.25], ["F", "8f", 0.1132, 0.4193, 0.9537], ["F", "8f", 0.2023, 0.0769, 0.6283]]}}, "values": {"formation_energy_eV_per_atom": -2.977, "energy_above_hull_meV_per_atom": 68, "band_gap_eV": 1.4, "gap_is_direct": true, "least_direct_gap_eV": 1.4, "density_g_per_cm3": 3.93, "volume_Å3_per_atom": 11.71, "magnetic_order": "antiferromagnetic", "kind_of_order_is_decided_in_this_method": true, "net_moment_μB_per_formula_unit": 0.0, "dimensions_of_bonding": 3, "is_polar": false, "nearest_neighbours_Å": {"V–O": 1.76, "V–F": 1.96}, "neighbours": {"V": "1 O at 1.76 Å and 5 F at 1.96 to 2.15 Å [VOF₅ octahedron, uneven bonds, angles 78 to 103°]", "O": "2 V at 1.76 Å (146° apart)", "F1": "2 V at 1.96 Å (144° apart)", "F2": "3 V (1 at 2.05, 1 at 2.07 and 1 at 2.15 Å)"}, "shortest_distances_of_other_pairs_Å": {"V–V": 3.28}, "lowest_mixture_of_other_formulas": [{"formula": "VF3", "space_group": "R-3c", "share_of_atoms": 0.571, "formation_energy_eV_per_atom": -3.192}, {"formula": "VOF", "space_group": "Pmn2_1", "share_of_atoms": 0.429, "formation_energy_eV_per_atom": -2.847, "structure_is_from": "our own calculations"}], "energy_above_that_mixture_meV_per_atom": 68}, "notes_on_the_results": {"notes": ["Through its 1 O and 5 F, V shares an edge with 1 V, and corners with 7 V (V–O/F–V 124 to 146°).", "Occupations of the d shells' natural orbitals, out of 1 for each spin, with U = 1 eV on V: V, majority 0.99, 0.81, 0.51, 0.22, 0.15 and minority 0.19, 0.14, 0.10, 0.08, 0.05.", "The electrons with a U may settle in several states, and this is the lowest that a search found in this cell."]}, "run_times": {"relaxation_and_ground_state": ["The learned potential PET-OMat, first guess at the structure, which DFT may not use (14 atoms): 8 s on 4 vCPUs (Intel Xeon).", "r²SCAN+U single point, 6 runs (14 atoms): from 8 s (60 k-points, light settings) to 21 s (60 k-points, spin-polarised) on 4 vCPUs (AMD EPYC), summing to 83 s.", "r²SCAN+U single point, 4 runs (28 atoms, 32 k-points, spin-polarised, light settings): 8 to 11 s each on 16 vCPUs (AMD EPYC), summing to 35 s.", "r²SCAN+U search for the lowest filling of the orbitals, 2 runs (spin-polarised, light settings): 27 s (28 atoms, 12 k-points) and 87 s (14 atoms, 15 k-points) on 4 vCPUs (AMD EPYC).", "r²SCAN+U relaxation (14 atoms, 60 k-points, spin-polarised, 8 steps): 15 s on 16 vCPUs (AMD EPYC).", "r²SCAN+U single point, 5 runs (14 atoms, spin-polarised, light settings): from 12 s (72 k-points) to 20 s (60 k-points) on 4 vCPUs (AMD EPYC), summing to 79 s.", "r²SCAN+U single point, 10 runs (spin-polarised): from 7 s (28 atoms, 30 k-points, light settings) to 38 s (28 atoms, 144 k-points) on 16 vCPUs, summing to 2.7 min.", "r²SCAN+U relaxation, 2 runs (spin-polarised, 6 steps): 20 s (14 atoms, 60 k-points) and 1.8 min (28 atoms, 144 k-points) on 16 vCPUs (AMD EPYC).", "r²SCAN+U single point with band energies, 2 runs (28 atoms, 144 k-points, spin-polarised): 35 s (bands at 44 k-points) and 55 s (bands at 146 k-points) on 16 vCPUs (AMD EPYC).", "Together these used 2.2 vCPU-hours."]}}